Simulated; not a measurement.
{"formula": "NdScSi", "space_group": "I4/mmm", "property": "vacancy", "of": {"defect": "Nd vacancy", "ends_as": "Sc on Nd's site beside a vacancy of Sc", "charge": 0}, "method": {"name": "r²SCAN supercell, relaxed in a fixed cell", "program": "our DFT code", "known_error": "In 25 pure metals the vacancy's energy was 0.3 eV from the measured one on average and up to 1.1 eV off; no alloy or metallic compound was checked, and of magnetic compounds only two oxides, whose O vacancies were 0.3 and 0.9 eV too high."}, "notes": ["Those differ slightly, which adds to the error of any difference between the runs, and can by itself fail a check.", "It is in a ferromagnetic supercell of 54 atoms that repeats every 12.1 Å.", "The 4f electrons of Nd are held in the core, so their moments are left out, and their number can't change beside a vacancy.", "In the compound the chemical potential of Nd is at most its element's, and wherever it is lower, the vacancy costs less by as much.", "The remaining notes are on the crystal's structure and ground state.", "Nd is calculated as trivalent, with its 4f electrons held in the core, so their moment and levels are left out. Its PAW file is pslibrary's, regenerated with an added f projector that was set by agreement with VASP.", "r²SCAN can give a metal moments that are too large, or that the real one lacks, and can choose the wrong order."], "structure": {"cell": {"a": 4.295, "c": 15.926}, "sites": [["Nd", "4e", 0, 0, 0.1775], ["Sc", "4c", 0, 0.5, 0], ["Si", "4e", 0, 0, 0.379]], "relaxed_in": "r²SCAN", "starting_structure": "a calculated one from the Materials Project"}, "values": {"formation_energy_with_its_atom_put_in_its_element_eV": 2.16, "the_same_with_no_atom_moved_eV": 3.69, "element_as": "double hcp Nd (space group P6_3/mmc)", "change_of_net_moment_without_4f_moments_muB": -2.6}, "ground_state": {"method": "r²SCAN", "program": "our DFT code", "energy_above_hull_meV_per_atom": 0, "magnetic_order_without_4f_moments": "ferromagnetic"}, "notes_on_the_results": {"notes": ["Relaxing moves the nearest atoms: 5 Si by 0.07 Å inwards on average; 4 Sc by 0.03 to 3.48 Å inwards. One Sc atom moves into the empty site and leaves its own, so the defect is an antisite beside a vacancy of Sc. The distances that shorten by 0.4 Å or more, to under 3.6 Å, are 1 Sc–Sc from 4.30 to 3.50 Å, 2 Sc–Si from 5.17 to 3.06 Å and 1 Sc–Si from 6.41 to 3.21 Å.", "A learned potential (PET-OMat) gave DFT its first guess, and found no other low minimum by pushing the atoms around this vacancy. The potential also relaxed nearby atoms of other elements into the empty site. Only its lowest result was a further starting structure for DFT, with one Sc moved in from 3.6 Å away. That led to the lowest form. A form with the site still empty could persist behind a barrier, which wasn't calculated. Such a search can miss a still lower form. Also relaxed: the same site from its first guess, 1.29 eV higher (its largest move is Sc's 0.13 Å)."]}, "run_times": {"this_property": ["The learned potential PET-OMat, relaxations of a supercell with a vacancy (53 atoms, 1 defect position): 23 s on 16 vCPUs (AMD EPYC).", "Our DFT code, r²SCAN relaxation in a fixed cell (53 atoms, 16 k-points, spin-polarised, 5 steps): 70 s on 16 vCPUs (AMD EPYC).", "Our DFT code, r²SCAN single point, 3 runs (spin-polarised): from 15 s (6 atoms, 1,125 k-points) to 3.9 min (53 atoms, 5×5×5 k-mesh) on 16 vCPUs (AMD EPYC), summing to 5.1 min.", "Our DFT code, r²SCAN single point (6 atoms, 144 k-points, spin-polarised): 14 s on 4 vCPUs (AMD EPYC).", "Our DFT code, r²SCAN relaxation in a fixed cell, 2 runs (16 k-points, spin-polarised): 4.0 min (54 atoms, 5 steps) and 4.4 min (53 atoms, 4 steps) on 16 vCPUs (Intel Xeon).", "Our DFT code, r²SCAN single point (53 atoms, 5×5×5 k-mesh, spin-polarised): 66 min on 16 vCPUs (Intel Xeon).", "Our DFT code, r²SCAN single point, 2 runs (53 atoms, 16 k-points, spin-polarised): 2.0 to 2.3 min each on 16 vCPUs (Intel Xeon).", "Together these used 23 vCPU-hours.", "Its runs, timed or not, include those on the perfect crystal, but not any shared ones behind its element's energy.", "Besides those, the learned potential PET-OMat, relaxations with an atom of another element moved into the empty site: 8 min on 16 vCPUs (AMD EPYC), for 64 vacancies at once."]}}